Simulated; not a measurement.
{"formula": "BaAs2P", "space_group": "C2/m", "property": "large polarons", "method": {"name": "r²SCAN+rVV10, by Fröhlich's model and Feynman's solution of it, from the band masses, the Born charges and the vibrations at Γ, with the response to a field in r²SCAN", "program": "dft", "known_error": "In our tests on six simple semiconductors and halides, the electrons' coupling lay within 20% of the value that follows from measurements in five (listed by Devreese, arXiv:cond-mat/0004497) and was half of it in CuCl (whose measured phonon we took from memory), and holes, edges of d or f bands and compounds of Pb, Bi or Po weren't tested."}, "notes": ["Spin–orbit coupling is left out. Where an edge is made of the levels of As, other than s levels, it can change that carrier's mass severalfold, and the other values change with the mass.", "Masses are in electron masses, at the polar phonons' energy from each band edge, and α is the Fröhlich coupling. The model leaves out short-range forces, which can trap a carrier whatever its α.", "Here k is in the reciprocal vectors of the cell that is given."], "caution": "Some of these results are doubtful; see the notes after them.", "values": {"electron_frohlich_coupling": 0.681, "electron_polaron_binding_meV": 11, "electron_polaron_mass_m_e": 0.52, "hole_frohlich_coupling": 0.692, "hole_polaron_binding_meV": 11, "hole_polaron_mass_m_e": 0.57, "mean_longitudinal_polar_phonon_meV": 16}, "structure": {"cell": {"a": 11.794, "b": 7.95, "c": 4.952, "beta": 113.24}, "sites": [["Ba", "4i", 0.173, 0, 0.3244], ["As", "8j", 0.0922, 0.2627, 0.7281], ["P", "4i", 0.4064, 0, 1.0011]], "relaxed_in": "r²SCAN+rVV10", "starting_structure": "a calculated one, made by putting other elements into a structure from the Materials Project or the Crystallography Open Database and relaxing it with the learned potential PET-OMat"}, "ground_state": {"method": "r²SCAN+rVV10", "program": "dft", "energy_above_hull_meV_per_atom": 11, "magnetic_order": "none"}, "notes_on_the_results": {"notes": ["ε∞ is 10.02 and ε₀ is 14.6, and 1/ε∞ − 1/ε₀, as a mean over directions, is 0.0315. The longitudinal polar modes that screen most lie between 14 and 19 meV.", "Electrons, at a point near k = (0.12, 0, −0.02): the conductivity mass is 0.45, and α uses ⟨√m⟩² = 0.54. Summed over the polar modes, α is 0.68, and with a mean phonon of 16 meV the length √(ħ/2mω) is 20.9 Å. The polaron is bound by 11.1 meV, and its mass is 0.52. With the band's anisotropy, the coupling is taken to add to the polaron's mass as α = 0.83 would in a round band. By direction and band, the masses run from about 0.24 to 2.1 or more, so one mass stands for them only roughly.", "Holes, at a point near k = (0.06, 0, 0.39): the conductivity mass is 0.49, and α uses ⟨√m⟩² = 0.58. Summed over the polar modes, α is 0.69, and with a mean phonon of 16 meV the length √(ħ/2mω) is 20.1 Å. The polaron is bound by 11.3 meV, and its mass is 0.57. With the band's anisotropy, the coupling is taken to add to the polaron's mass as α = 0.86 would in a round band. By direction and band, the masses run from about 0.24 to 1.8 or more, so one mass stands for them only roughly.", "With so narrow a calculated gap, ε∞ and a light band's mass can be far off, and the polarons' values with them.", "The remaining notes are on the crystal's structure and ground state.", "At its size, the gap in r²SCAN+rVV10 is typically 20 to 40% too narrow, by our tests, and can be under half the real one."]}, "run_times": {"this_property": ["r²SCAN+rVV10 finite-difference Γ-point phonons with their ground state (8 atoms, 120 k-points): 6 s on one H100 GPU.", "r²SCAN DFPT permittivity and Born charges with their ground state (8 atoms, 120 k-points, further k-points of its own for the field's response): 4 s on one H100 GPU.", "r²SCAN+rVV10 single point with band energies, 5 runs (8 atoms, 120 k-points): from 7 s (bands at 5 k-points) to 38 s (bands at 197 k-points) on 4 vCPUs, summing to 1.7 min.", "Together these used 6.7 vCPU-minutes and 10 s of an H100."]}}